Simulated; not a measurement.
{"formula": "LiNiPaS3", "space_group": "P2_1/m", "property": "magnetic ground state among collinear orders", "method": {"name": "r²SCAN", "program": "dft", "known_error": "On compounds of Ce, Yb and the actinides in our tests, it told rightly whether a magnet has a net moment or is an antiferromagnet in 29 of 41, and gave moments to 30 of 43 that have no magnetic order. Its competing phases and elements may have used any of our builds. Put on one zero, their energies agreed within 0.13 meV per atom in nine of ten, but about one magnetic run in fifty ended in another state."}, "notes": ["The values leave out spin–orbit coupling.", "Few compounds of Pa have been made, so a missing competing phase is likelier than usual.", "The ground state's two gaps alone don't show whether spin–orbit coupling has inverted the bands.", "With spin–orbit coupling a gap in r²SCAN is usually too narrow, unless the bands are inverted, so it needn't be nearer the real one than the gap without."], "caution": "Some of these results are doubtful; see the notes after them.", "values": {"magnetic_order": "none", "kind_of_order_is_decided_in_this_method": true, "net_moment_μB_per_formula_unit": 0.0}, "structure": {"cell": {"a": 7.486, "b": 3.723, "c": 7.992, "beta": 102.1}, "sites": [["Li", "2e", 0.1448, 0.25, 0.1585], ["Ni", "2e", 0.5904, 0.25, 0.586], ["Pa", "2e", 0.6778, 0.25, 0.2492], ["S", "2e", 0.0953, 0.25, 0.838], ["S", "2e", 0.2717, 0.25, 0.4872], ["S", "2e", 0.5879, 0.25, 0.8643]], "relaxed_in": "r²SCAN", "starting_structure": "a calculated one from the Alexandria database"}, "ground_state": {"method": "r²SCAN", "program": "dft", "energy_above_hull_meV_per_atom": 35}, "notes_on_the_results": {"notes": ["No lower state came from starting with parallel or opposed spins.", "In r²SCAN, a gap as narrow as this crystal's is often half the real one, or less."]}}